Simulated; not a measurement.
{"formula": "BeCl2", "space_group": "Ibam", "property": "lattice thermal conductivity", "of": {"temperature_K": 300}, "method": {"name": "the phonons' Boltzmann equation with three-phonon, four-phonon and isotope scattering, and wave-like tunnelling between branches, on forces from r²SCAN+rVV10", "program": "The DFT code, phono3py 4.13 and FourPhonon 1.3, with our own scripts for the force constants", "known_error": "In our test of r²SCAN+rVV10 near 300 K on 14 crystals of layers or chains, and none of molecules, it was typically a factor of 1.4 from the measured value, and mostly too high."}, "notes": ["The conductivity is a mean over directions, for the perfect lattice as it is at 0 K, whether or not that survives to this temperature.", "The force constants were fitted to the forces in 156 randomly displaced supercells, with Born charges found by perturbation theory with r²SCAN.", "Across weak bonds the value is the least sure: in three layered crystals, other random supercells moved it by 11 to 24%, and the ratio of the best direction to the worst by up to 37%.", "The strongest bonds set the cubic forces' share, which says little of a loosely held atom.", "The carriers' medians are weighted by the heat that each mode carries, and that of the free path needn't be the product of the other two. These medians follow whichever modes still carry the heat, so more scattering can raise them.", "The carriers' speed along a direction is only its part that way, and the figures that name no direction are of the mean.", "Branches are counted from the lowest at each wavevector.", "The phonons' mesh has 2,002 wavevectors, and a listed mode's share of the heat is that of all its equivalent wavevectors together. The modes nearest Γ also stand for the longer waves that the mesh misses, so their shares, and those of the lowest frequencies, depend on the mesh. The four-phonon rates are sampled at random, so the lifetime and share of a mode that is scattered mostly that way can be far off.", "Tunnelling between branches is in the conductivity, and is left out of the shares of the heat and of the medians.", "Wavevectors q are in the reciprocal axes of the conventional cell.", "The remaining notes are on the crystal's structure and ground state.", "A real form can lie above another if it is made at high pressure or temperature. DFT can also misrank two forms, as r²SCAN puts rutile above anatase, and hcp Co above bcc.", "The gap of a halide in r²SCAN+rVV10 is typically 25 to 35% too narrow, by our tests."], "caution": "The crystal's structure or ground state is in some doubt; see the notes after the results.", "structure": {"cell": {"a": 5.155, "b": 9.693, "c": 5.204}, "sites": [["Be", "4a", 0, 0, 0.25], ["Cl", "8j", 0.2129, 0.1135, 0]], "relaxed_in": "r²SCAN+rVV10", "starting_structure": "a measured one from the Crystallography Open Database"}, "values": {"conductivity_W_per_m_K": 4.8, "conductivity_by_axis_W_per_m_K": {"a": 0.94, "b": 0.83, "c": 13}, "isotopically_pure_conductivity_W_per_m_K": 5.0, "conductivity_in_100_nm_grains_W_per_m_K": 4.0, "conductivity_by_axis_within_one_100_nm_grain_W_per_m_K": {"a": 0.83, "b": 0.69, "c": 10}, "frequency_below_which_heat_is_carried_in_100_nm_grains_cm-1": {"50%": 126, "90%": 260}, "percent_of_heat_by_the_lowest_three_branches_in_100_nm_grains": 34, "lattice_thermal_diffusivity_mm2_per_s": 3.1, "isochoric_heat_capacity_MJ_per_m3_K": 1.56, "heat_carriers": {"median_free_path_nm": 8.8, "median_speed_km_per_s": 4.2, "median_lifetime_ps": 2.6, "percent_of_heat_capacity_that_carries_half_the_heat": 5.3}, "heat_carriers_along_the_best_direction": {"median_speed_km_per_s": 4.6, "median_lifetime_ps": 2.4, "percent_of_heat_capacity_that_carries_half_the_heat": 4.0}, "heat_carriers_along_the_worst_direction": {"median_speed_km_per_s": 1.5, "median_lifetime_ps": 6.1, "percent_of_heat_capacity_that_carries_half_the_heat": 0.75}, "frequency_below_which_heat_is_carried_cm-1": {"50%": 106, "90%": 237}, "percent_of_heat_by_frequency_cm-1": {"0 to 100": 46, "100 to 200": 39, "200 to 300": 9, "300 to 400": 1, "400 to 500": 0, "500 to 600": 4, "over 600": 2}, "percent_of_heat_by_branch": {"1": 6, "2": 10, "3": 26, "4": 13, "5": 2, "6": 4, "7 to 18": 39}, "modes_that_carry_the_most_heat": [{"branch": 3, "at": "q = (1/13, 0, 1/11)", "equivalent_wavevectors": 4, "frequency_cm-1": 37, "speed_km_per_s": 5.9, "lifetime_ps": 33, "percent_of_heat": 2.7}, {"branch": 3, "at": "q = (0, 0, 1/11)", "equivalent_wavevectors": 2, "frequency_cm-1": 36, "speed_km_per_s": 6.1, "lifetime_ps": 48, "percent_of_heat": 2.7}, {"branch": 3, "at": "q = (1/13, 1/7, 1/11)", "equivalent_wavevectors": 8, "frequency_cm-1": 38, "speed_km_per_s": 5.6, "lifetime_ps": 19, "percent_of_heat": 2.5}, {"branch": 3, "at": "q = (0, 1/7, 1/11)", "equivalent_wavevectors": 4, "frequency_cm-1": 37, "speed_km_per_s": 5.9, "lifetime_ps": 25, "percent_of_heat": 2.0}, {"branch": 3, "at": "q = (1/13, 1/7, 2/11)", "equivalent_wavevectors": 8, "frequency_cm-1": 72, "speed_km_per_s": 5.8, "lifetime_ps": 11, "percent_of_heat": 1.2}, {"branch": 3, "at": "q = (2/13, 0, 1/11)", "equivalent_wavevectors": 4, "frequency_cm-1": 39, "speed_km_per_s": 5.3, "lifetime_ps": 21, "percent_of_heat": 1.1}, {"branch": 3, "at": "q = (2/13, 1/7, 1/11)", "equivalent_wavevectors": 8, "frequency_cm-1": 41, "speed_km_per_s": 4.8, "lifetime_ps": 12, "percent_of_heat": 0.9}, {"branch": 3, "at": "q = (1/13, 0, 2/11)", "equivalent_wavevectors": 4, "frequency_cm-1": 71, "speed_km_per_s": 5.8, "lifetime_ps": 14, "percent_of_heat": 0.8}], "heat_capacity_weighted_anharmonic_linewidth_percent_of_frequency": 2.8, "cubic_forces_at_classical_thermal_displacements_percent_of_harmonic": 19, "four_phonon_percent_of_heat_carrying_phonons_scattering": 29, "tunnelling_percent_of_conductivity": 5}, "ground_state": {"method": "r²SCAN+rVV10", "program": "dft", "energy_above_hull_meV_per_atom": 16, "magnetic_order": "none"}, "notes_on_the_results": {"notes": ["The conductivity would be 56% higher without four-phonon scattering, and 3% lower in the relaxation-time approximation.", "Our own correction for the longest sound waves, which phono3py's mesh samples poorly, gives 5% of the conductivity.", "The grains' walls are taken to scatter every phonon. The conductivity in grains includes 0.23 W/(m K) of tunnelling, which was calculated again with the walls' scattering added to the modes' widths. The values by axis within one grain include tunnelling.", "Tunnelling isn't calculated again for the mean values without four-phonon scattering and with one isotope of each element, but is held at 0.23 W/(m K).", "By the fitted force constants, the lowest optical mode at Γ is 78 cm⁻¹, with 100% of its kinetic energy on Cl; and the lowest mode of the waves that double the cell, at q = (1/2, 1/2, 0), is 38 cm⁻¹, moving the atoms mostly along c, with 89% of its kinetic energy on Cl and 11% on Be. Under 40 cm⁻¹ the fit can be off by tens of cm⁻¹, and can hide a weak instability. A mode can be low because its atoms are heavy, so these shares needn't show which atom is held most loosely.", "A separate calculation of its harmonic spectrum, by frozen waves, found no imaginary mode at its own wavevectors.", "The remaining notes are on the crystal's structure and ground state.", "The crystal lies 16 meV per atom above another structure of this formula, a measured one (COD 1526854) in space group I4_1/acd."]}, "run_times": {"this_property": ["Drawing of randomly displaced supercells: 1 s on 4 vCPUs (Intel Xeon).", "r²SCAN+rVV10 single point, 158 runs: from 5 s (24 atoms, 4 k-points) to 14 s (30 atoms, 2×2×2 k-mesh) on 4 vCPUs (AMD EPYC), summing to 23 min.", "r²SCAN+rVV10 single point, 2 runs (30 atoms, 12 k-points): 7 s each on 16 vCPUs (AMD EPYC).", "r²SCAN DFPT permittivity and Born charges with their ground state (6 atoms, 75 k-points, further k-points of its own for the field's response): 12 s on 4 vCPUs (AMD EPYC).", "phono3py and FourPhonon, phonon Boltzmann transport with three-phonon scattering and randomly sampled four-phonon processes, after a fit of force constants to given forces (6 atoms, 2,002 three-phonon q-points): 4.4 min on 16 vCPUs (AMD EPYC).", "Together these used 2.8 vCPU-hours."]}}